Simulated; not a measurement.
{"formula": "Na2CoP2O7", "space_group": "P4_2/mnm", "property": "band gap", "method": {"name": "HSE06, without phonons or spin–orbit coupling", "program": "dft", "known_error": "In our tests on 44 magnetic insulators of 3d metals, HSE06 missed the measured gap, mostly an edge of absorption, by 0.7 eV on average, and was usually too wide."}, "notes": ["Excitations within a partly filled d shell can absorb light far below this gap.", "The remaining notes are on the crystal's structure and ground state.", "A real form can lie above another if it is made at high pressure or temperature. DFT can also misrank two forms, as r²SCAN puts rutile above anatase, and hcp Co above bcc.", "r²SCAN+U can choose the wrong magnetic order, or give one to a crystal that really has none."], "structure": {"cell": {"a": 7.751, "c": 10.257}, "sites": [["Na", "4f", 0.1451, 0.1451, 0], ["Na", "4g", 0.3064, 0.6936, 0], ["Co", "4d", 0, 0.5, 0.25], ["P", "8j", 0.3616, 0.3616, 0.2083], ["O", "4e", 0, 0, 0.3478], ["O", "8j", 0.3627, 0.3627, 0.3548], ["O", "16k", 0.0803, 0.6935, 0.3561]], "relaxed_in": "r²SCAN+U (U = 2.3 eV on Co)", "starting_structure": "a calculated one from the Materials Project"}, "values": {"band_gap_eV": 5.14, "gap_type": "indirect", "valence_top_at": "A", "conduction_bottom_at": "Γ", "least_direct_gap_eV": 5.27, "least_direct_gap_at": "Γ", "sizes_of_the_largest_moments_within_atomic_spheres_μB": {"Co": 2.53}}, "ground_state": {"method": "r²SCAN+U", "program": "dft", "energy_above_hull_meV_per_atom": 11, "band_gap_eV": 4.17, "magnetic_order": "antiferromagnetic"}, "notes_on_the_results": {"notes": ["The remaining notes are on the crystal's structure and ground state.", "The crystal lies 11 meV per atom above another structure of this formula, one built by analogy with a form of Na₂ZnP₂O₇, in space group P2_1/c."]}, "run_times": {"this_property": ["HSE06 single point with band energies (48 atoms, 8 k-points, bands at 3 k-points, spin-polarised): 94 s on 16 vCPUs (AMD EPYC)."]}}